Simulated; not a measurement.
{"property": "migration barrier of a dopant or an impurity", "host": "BAs", "host_structure": "zinc-blende", "guest": "Cl", "defect": "interstitial Cl", "charge": 1, "unpaired_electrons": 0, "choice_of_charge": "A rough first look in r²SCAN tried the charges +1 and −1. This one was taken as the lowest of those over part of the gap. It needn't be the stable one at a given Fermi level.", "definition": "The highest point of the lowest path that was found on which the guest can travel without end in at least one direction, counted from the defect's lowest form (a form is a relaxed local minimum), at a fixed charge and spin. As for diffusion in equilibrium, the path needn't pass through that form, though a guest that starts there has to get out of it first. The guest may take a host atom's site while that atom stays beside it (within 3.3 Å for the lowest form, unless the path has a lower one, and about 4.7 Å on the way, or 0.3 Å more in the larger cell). It leaves out the energy to form the defect, and any trapping at others.", "method": "Plane-wave PAW DFT in our DFT code, on the host's r²SCAN lattice, with the supercell fixed and all atoms free. Forms were relaxed from many starts and joined by climbing-image elastic bands, in r²SCAN at 420 eV, in 64 sites with 2×2×2 k-points. The search then went on from its low forms and hops in 216 sites with one mean-value k-point. In all it took 43 relaxations and 34 bands in r²SCAN. r²SCAN's barrier is from single points on the deciding structures, at 520 eV with 2×2×2 k-points. HSE06's adds to each of those the change from r²SCAN to HSE06 in the 64-site cell, where both relaxed the forms and the bands. HSE06 had no search of its own. The barrier has no spin polarisation. Single points at 420 eV, with the searches' k-points, then tested the lowest form and the highest saddle against r²SCAN's triplet and, if that lay under 2.5 eV above, against a start with opposite spins. Warnings about magnetism can come from those. A charged cell has a uniform background, and no correction, which would nearly cancel in a barrier. There is no zero-point, thermal, spin–orbit or added dispersion term.", "known_errors": "Against measured barriers of interstitials, r²SCAN missed 13 in covalent semiconductors, mostly silicon, by 0.11 eV on average (at worst 0.75 too low); 5 of H, Li and He in TiO₂, SnO₂ and In₂O₃ by 0.42 eV on average (at worst 1.15 too low); and 10 loosely measured ones, most in nitrides, by 0.43 eV on average (at worst 1.15 too low). HSE06 did about as well. None was of a halogen or in HfO₂, ZrO₂ or Al₂O₃, and a measured barrier can include trapping or be along a harder direction. The search can miss a lower form or path. A second one, with other random starts and twice the effort, moved 3 of 97 barriers by over 0.1 eV. VASP, on the same structures, came within 0.02 eV of 18 r²SCAN barriers of closed-shell defects in hosts with a gap, on average, and 0.11 at worst.", "migration_barrier_eV": {"r2SCAN": 1.65, "HSE06": 1.72}, "r2SCAN_barrier_is_for_travel": "in all three dimensions", "directions": {"about": "These are r²SCAN's as relaxed, and those by extent count from form A. Directions and planes are in the conventional cell, and stand for their equivalents, which together may span more dimensions than one path does. All but the lowest had a lighter search, and so are upper bounds.", "r2SCAN_barriers_by_extent_of_travel_eV": {"in all three dimensions": 1.69}}, "path": {"about": "Structures and energies here are r²SCAN's as relaxed, before the final single points, and energies count from form A. A letter stands for all of a form's copies by symmetry, and a hop may be taken either way. Up to five of the lowest forms are listed, with those on the path. Other atoms than those named may lie well off their sites.", "forms": {"A": {"r2SCAN_energy_eV": 0.0, "is": "Cl between the sites. Nearest to the guest are 1 B at 1.77 Å and 1 As at 2.09 Å."}}, "hops": [{"hop": 1, "between": ["A", "A"], "largest_moves": "As by 1.2 Å and Cl by 1.1 Å", "r2SCAN_energies_along_it_eV": [0.0, 0.35, 1.69, 1.0, 0.19, 0.0], "is_the_highest": true}, {"hop": 2, "between": ["A", "A"], "largest_moves": "B by 1.0 Å and Cl by 0.8 Å", "r2SCAN_energies_along_it_eV": [0.0, 0.22, 1.22, 0.53, 0.04, 0.0]}, {"hop": 3, "between": ["A", "A"], "largest_moves": "Cl by 0.8 Å", "r2SCAN_energies_along_it_eV": [0.0, 0.02, 0.04, 0.02, 0.0]}, {"hop": 4, "between": ["A", "A"], "largest_moves": "Cl by 0.7 Å", "r2SCAN_energies_along_it_eV": [0.0, 0.02, 0.04, 0.04, 0.04]}], "a_sequence_of_hops_that_repeats": [1, 2, 3, 4], "at_the_highest_saddle": "Nearest to the guest are 1 B at 1.85 Å and 1 As at 2.09 Å."}, "r2SCAN_as_relaxed_by_sites_in_the_supercell_eV": {"64": 1.66, "216": 1.69, "64, for the larger cell's form and saddle": 1.66}, "structures": {"about": "The cells are the host's r²SCAN ones. The atoms are those within 4.5 Å of the guest, in Å from it, as r²SCAN relaxed them. The saddle needn't lie beside the lowest form.", "space_group": "F-43m (216)", "conventional_cell_ang": [[4.784, 0.0, 0.0], [0.0, 4.784, 0.0], [0.0, 0.0, 4.784]], "supercell_ang": [[0.0, -14.351, 0.0], [-14.351, 0.0, 0.0], [0.0, 0.0, -14.351]], "lowest_form": ["Cl 0.00 0.00 0.00", "B -0.39 1.44 0.95", "As 1.71 -0.50 -1.09", "As -1.45 -0.05 2.02", "B 0.06 -1.50 -2.02", "B -2.44 -1.30 0.61", "As -1.34 2.44 -0.56", "As -1.20 -2.53 -0.64", "B 2.54 -1.43 0.53", "B -2.39 1.08 -1.77", "As 1.16 2.34 1.86", "As -1.17 -0.13 -3.01", "B -0.04 -1.27 2.98", "As 1.17 -2.48 1.73", "B 2.50 1.12 -1.94", "As -3.61 -0.11 -0.60", "B -0.01 -3.71 0.56", "B -0.03 3.48 -1.78", "B 2.36 1.06 2.96", "As 1.17 2.27 -3.01", "As 3.58 -0.12 1.75", "B -2.58 1.16 3.13", "B 2.35 3.47 0.57", "As 3.58 2.27 -0.62", "As 1.22 -2.66 -3.16", "As 1.17 -0.11 4.18", "B -0.01 1.07 -4.22", "B -2.52 3.58 0.62"], "highest_saddle": ["Cl 0.00 0.00 0.00", "B -1.32 -1.24 -0.39", "As -0.01 0.08 2.09", "B 1.60 1.68 -0.24", "As 0.09 -2.35 -1.37", "As -2.42 0.18 -1.35", "As 2.59 0.21 -1.26", "B 1.32 -1.01 -2.42", "As 0.13 2.67 -1.25", "B -1.09 1.39 -2.42", "B 1.48 -1.08 2.65", "B -1.17 1.57 2.64", "As -2.23 -2.16 1.21", "As 2.49 -2.16 1.21", "As 0.12 0.20 -3.60", "B 1.29 -3.38 0.00", "As -2.25 2.58 1.20", "B -3.46 1.37 0.00", "B 3.72 -0.97 0.02", "As 2.54 2.63 1.25", "B -1.05 3.80 0.02", "B -1.03 -3.37 2.41", "B -3.45 -0.95 2.41", "As 0.16 -2.26 3.71", "As -2.35 0.25 3.71", "B -1.11 -3.49 -2.50", "B -3.57 -1.02 -2.49"]}, "warnings_in_any_run_including_those_set_aside": {"cutoff_below_recommended": "The cutoff of 420 eV is below the recommended 500 eV.", "lost_moment": "An atom or the cell lost its initial magnetic moment.", "neb_end_point": "The last end point has a residual force of 0.111 eV/Å, so the barrier from this end point is underestimated.", "barrier_in_doubt": "The path is highest at an end point, so it has no barrier, to the accuracy of force_tolerance."}, "run_times": ["a first look at one charge, with several r²SCAN relaxations side by side, in our DFT code (65 atoms): 310 s on 16 vCPUs (AMD EPYC).", "a stretch of the search, which is many r²SCAN relaxations and elastic bands, in our DFT code, 2 runs (65 to 217 atoms): 2,824 to 4,819 s each on 16 vCPUs (AMD EPYC).", "r²SCAN single point, in our DFT code, 2 runs (65 atoms): 32 to 33 s each on 16 vCPUs (AMD EPYC).", "r²SCAN single point, at the higher cutoff and on the finer mesh, in our DFT code, 2 runs (217 atoms): 185 to 222 s each on 16 vCPUs (AMD EPYC).", "relaxations in r²SCAN and then in HSE06, in our DFT code (65 atoms): 151 s on 16 vCPUs (AMD EPYC).", "elastic bands in r²SCAN and then in HSE06, with their ends' relaxations, in our DFT code (65 atoms): 865 s on 16 vCPUs (AMD EPYC).", "HSE06 single point, in our DFT code (65 atoms): 92 s on 16 vCPUs (AMD EPYC).", "r²SCAN single points that test a closed shell against spin-polarised states, in our DFT code (217 atoms): 492 s on 16 vCPUs (AMD EPYC).", "r²SCAN and HSE06 single points that test a closed shell against spin-polarised states, in our DFT code, 2 runs (65 atoms): 544 to 666 s each on 16 vCPUs (AMD EPYC)."]}